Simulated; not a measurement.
{"formula": "GaSe", "space_group": "R3m", "property": "Pockels effect", "method": {"name": "r²SCAN perturbation theory for χ⁽²⁾, the Raman tensors and the Born charges, and r²SCAN+rVV10 finite displacements for the vibrations at Γ, in a clamped cell at 0 K and at low optical frequency", "program": "The DFT code, with our own scripts for combining those by Veithen, Gonze and Ghosez's formula", "known_error": "In our tests on three crystals whose gaps in r²SCAN are under 1.5 eV, CdSe's r was 0.9 times the measured one, GaAs's 1.4 times, and CuCl's had the wrong sign."}, "notes": ["r is in Voigt's notation, with x along a and z along c. Symmetry gives the entries that aren't listed, and all change sign in the inverted crystal.", "Each largest value is over all polarisations of the light and directions of the field. The field's sense, which isn't given, is the one that makes r positive, and its parts' signs follow that.", "A field E changes the refractive index n by −n³rE/2.", "The remaining notes are on the crystal's structure and ground state.", "The gap in r²SCAN+rVV10 is typically 20 to 30% too narrow, by our tests."], "caution": "Some of these results are doubtful; see the notes after them.", "structure": {"cell": {"a": 3.755, "c": 24.095}, "sites": [["Ga", "3a", 0, 0, 0], ["Ga", "3a", 0, 0, 0.1009], ["Se", "3a", 0, 0, 0.2853], ["Se", "3a", 0, 0, 0.4823]], "relaxed_in": "r²SCAN+rVV10", "starting_structure": "a calculated one from the Materials Project"}, "values": {"largest_r_pm_per_V": 2.14, "largest_n3r_pm_per_V": 43.2, "largest_n3r_over_the_permittivity_along_the_field_pm_per_V": 4.2, "of_the_largest_r": {"light_polarised": "at θ = 85° from z and φ = 30° from x", "field": "at θ = 86° from z and φ = 30° from x", "electrons_part_pm_per_V": 2.22, "ions_part_pm_per_V": -0.08, "clamped_permittivity_along_the_field": 10.4, "vibrations_that_give_most": [{"frequency_cm-1": 213, "part_pm_per_V": -0.12, "kinetic_energy": "53% on Ga and 47% on Se"}, {"frequency_cm-1": 209, "part_pm_per_V": 0.03, "kinetic_energy": "52% on Ga and 48% on Se"}]}, "of_the_largest_n3r_over_the_permittivity": {"light_polarised": "at θ = 87° from z and φ = 30° from x", "field": "at θ = 73° from z and φ = 30° from x", "refractive_index": 2.724, "r_pm_per_V": 2.08, "electrons_part_pm_per_V": 2.15, "ions_part_pm_per_V": -0.07, "clamped_permittivity_along_the_field": 10.0, "vibrations_that_give_most": [{"frequency_cm-1": 213, "part_pm_per_V": -0.11, "kinetic_energy": "53% on Ga and 47% on Se"}, {"frequency_cm-1": 209, "part_pm_per_V": 0.02, "kinetic_energy": "52% on Ga and 48% on Se"}]}, "r_pm_per_V": {"r22": -2.12, "r33": 0.3, "r51": 0.17, "r13": 0.13}, "electrons_parts_pm_per_V": {"r22": -2.21, "r33": 0.19, "r51": 0.13, "r13": 0.1}, "ions_parts_pm_per_V": {"r22": 0.09, "r33": 0.11, "r51": 0.04, "r13": 0.03}, "refractive_indices_for_light_polarised": {"across c": 2.726, "along c": 2.393}}, "measured": ["Measured on GaSe (phase not stated): refractive index 2.98 (single crystal, at 694 nm, in the basal plane, 293 K).", "Measured on GaSe (phase not stated): refractive index 2.72 (single crystal, at 694 nm, along c, 293 K).", "Measured on GaSe (phase not stated): refractive index 2.83 (single crystal, at 5300 nm, in the basal plane, 293 K).", "Measured on GaSe (phase not stated): refractive index 2.54 (single crystal, at 1152.3 nm, along c).", "Measured on GaSe (phase not stated): refractive index 2.91 (single crystal, at 1060 nm, in the basal plane, 293 K).", "Measured on GaSe (phase not stated): refractive index 2.462 (at 3390 nm, along c)."], "ground_state": {"method": "r²SCAN+rVV10", "program": "dft", "energy_above_hull_meV_per_atom": 0, "magnetic_order": "none"}, "notes_on_the_results": {"notes": ["The electrons' response keeps r²SCAN's own gap, which is about 1.5 eV on its k-mesh, though a mesh can miss the band edges. The cell is clamped, as above its acoustic resonances, so the part that a piezoelectric strain adds is left out.", "The product n³r is largest for about the same light and field as r.", "The k-points, the basis and the real-space grids leave an error of up to about 9% of the largest entry of χ⁽²⁾ or of the Raman tensors. That is the program's own bound, whose part from the k-points was 2 to 25 times the true error in our tests."]}, "run_times": {"this_property": ["r²SCAN DFPT Raman tensors and χ⁽²⁾ with their ground state (4 atoms, 6×6×6 k-mesh, 10×10×10 k-mesh for the field's response in a reduced basis): 14 min on 16 vCPUs (AMD EPYC).", "r²SCAN+rVV10 finite-difference Γ-point phonons with their ground state (4 atoms, 256 k-points): 54 s on 16 vCPUs (AMD EPYC).", "r²SCAN DFPT permittivity and Born charges with their ground state (4 atoms, 256 k-points, 1,176-point k-mesh for the field's response in a reduced basis): 5.2 min on 4 vCPUs (AMD EPYC).", "Together these used 4.3 vCPU-hours."]}}